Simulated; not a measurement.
{"material": "amorphous SiO₂/largely crystalline HfO₂ with an oxide layer of 75% Pr and 25% Zr", "family": "dipole layers between amorphous silica and largely crystalline hafnia", "design": {"dopant": "Zr", "codopant": "Pr", "share": 75}, "added_cations_1e14_per_cm2": {"Pr": 5.44, "Zr": 1.81}, "method": "Learned potentials made this structure. NEP89 quenched the two films, and PET-MAD relaxed them, and then, with every mass set to 25 u, melted the middle of the stack at 5000 K, held it at 3200 K for 4.5 ps, cooled it to 1400 K in 9 ps and then to 100 K, and relaxed it. r²SCAN in our DFT code at 500 eV (PAW, Γ point, dipole correction) then relaxed it for up to 12 steps, towards 0.12 eV/Å. Atoms tagged 0 stayed where the potentials put them, and those tagged 2 moved as one body. The undoped stacks' and crystalline oxides' values were calculated beforehand in our DFT code, with the same PAW files. A threshold shift is the vacuum step of a blank, which is the same stack with a layer of HfO₂, less this stack's. The learned potential is poor for open 4f shells, so it melted La in place of Pr, and only the DFT relaxation tells the two apart. There Pr is trivalent, with its 4f electrons held in the core, so their levels are left out of the gap.", "check_against_measurements": "This method missed its check: for six elements, differences between mean shifts were 0.32 V off, where 0.25 was allowed and predicting no change gives 0.44. That supports a large change's direction, and not its size. The other quantities are unchecked. No measured shift was compared for Pr. No measured shift was compared for Zr.", "limits": "There is no silicon channel, gate metal or fixed charge, and the layer was put at the interface by hand. The potentials have no explicit long-range electrostatics. PET-MAD's energies favour large dipoles more than r²SCAN's do, so it probably exaggerates differences between layers. The slab's free faces can set its gap. The melt's height is fixed by an assumed volume for each oxide, which the added thickness mostly repeats.", "note": "This is one small glass. Its step scatters from glass to glass by 0.6 to 1.2 V, depending on the layer, so only the mean of many is a prediction. A state's shares are as our DFT code divides it among the atoms, and another division would give other shares.", "caution": "Some of these results are doubtful; see the notes after them.", "zero_of_the_shifts": "The blank only adds HfO₂ to HfO₂, which should shift nothing, yet its vacuum step lies 0.26 ± 0.05 V from that of the stack with no layer, for an unknown cause. So the zero of these shifts is unsure by about that much, and those from the blank were mostly more negative than the measured ones.", "threshold_shift_of_all_cells_V": {"mean": -0.411, "standard_error": 0.062, "cells": 128, "mean_from_the_stack_with_no_layer": -0.146}, "r2SCAN": {"vacuum_step_hafnia_less_silica_eV": -1.767, "slab_gap_eV": 3.841, "highest_filled_state_shares": {"O": 0.95, "Si": 0.04, "Hf": 0.0, "Pr": 0.01, "Zr": 0.0}, "lowest_empty_state_shares": {"O": 0.56, "Si": 0.02, "Hf": 0.18, "Pr": 0.23, "Zr": 0.01}, "threshold_shift_V": 0.159, "largest_force_left_eV_per_angstrom": 0.531, "dopants": {"Pr": {"effective_coordination_number": 5.15, "oxygen_bond_angstrom": 2.392, "share_of_its_oxygens_on_Si": 0.56, "share_of_its_oxygens_on_Hf": 0.32}, "Zr": {"effective_coordination_number": 5.27, "oxygen_bond_angstrom": 2.089, "share_of_its_oxygens_on_Si": 0.45, "share_of_its_oxygens_on_Hf": 0.36}}, "Si_O_Si_bridges": 41, "oxygens_on_one_Si": 14, "O_O_bonds": 0}, "structure_from_the_learned_potentials": {"cell_angstrom": [10.5, 10.5, 29.0], "elements": "O O O Si O Si O Si O O O Si Si O Si O Si O O Si O O O Si Si O O O Si Si O Si O Si O Si O Si O Si O O Si O Si O O O O Si O O O O O O O O O O Si O Si O Si O O O O O Si O Hf Hf O Hf O O O O O O Hf O Hf Hf O Hf O Hf O O O O O Hf Hf Hf O O Hf O Hf O O O O Hf Hf O O O Hf O O O Hf O O Hf O O O Hf O O O O O O Hf O Hf O O O Hf O O Hf O O Hf O O O O O O O Pr O Pr Zr Pr Pr O O Zr O O Pr O Pr O", "tags": "111010011010001111101001000000111001010101100100101101010011110010001110222112122122121111221112111212121121212122121122212221212111212212121221111111111111111111111", "positions_angstrom": [[2.522, 5.744, 9.677], [6.441, 4.618, 11.848], [4.468, 0.501, 9.632], [3.048, 6.274, 8.287], [9.914, 5.817, 18.391], [3.704, 4.766, 5.822], [3.866, 1.414, 7.333], [6.725, 3.318, 12.776], [2.458, 10.097, 12.491], [5.513, 8.206, 5.208], [8.337, 6.282, 11.087], [8.765, 9.824, 6.14], [5.03, 0.634, 8.149], [2.208, 0.648, 5.384], [6.41, 8.891, 11.38], [7.631, 2.221, 12.026], [5.67, 7.37, 8.84], [8.111, 8.89, 11.538], [8.478, 1.512, 9.657], [8.962, 6.721, 6.331], [6.249, 4.715, 15.992], [8.94, 5.704, 7.611], [10.147, 10.12, 5.296], [1.843, 9.079, 11.469], [7.987, 1.631, 8.127], [7.657, 6.452, 5.361], [0.04, 3.918, 8.768], [5.44, 9.821, 7.258], [5.764, 9.775, 5.651], [8.961, 4.293, 8.408], [5.867, 10.261, 12.022], [0.026, 5.179, 15.702], [0.785, 1.419, 9.149], [3.611, 1.467, 5.732], [2.461, 5.691, 5.219], [7.592, 4.929, 15.146], [8.666, 0.412, 7.33], [8.912, 1.85, 11.149], [1.766, 6.825, 7.466], [0.788, 10.304, 8.921], [6.324, 6.992, 7.405], [5.931, 6.043, 9.762], [2.339, 6.142, 11.196], [6.371, 1.542, 8.2], [6.106, 6.777, 5.799], [9.538, 0.512, 11.809], [8.414, 3.063, 7.478], [5.112, 5.533, 5.396], [1.878, 9.672, 9.951], [1.471, 6.856, 5.857], [6.198, 8.6, 9.763], [9.882, 9.657, 9.513], [4.819, 0.511, 5.056], [0.86, 5.756, 11.723], [8.879, 8.308, 6.736], [3.332, 5.257, 12.125], [3.632, 4.993, 7.443], [3.628, 3.132, 5.41], [5.86, 7.682, 12.29], [10.087, 2.949, 11.139], [9.497, 9.573, 11.081], [3.826, 7.206, 15.438], [1.202, 9.896, 5.802], [1.726, 8.403, 5.322], [7.156, 5.369, 10.558], [1.096, 9.805, 7.406], [4.09, 7.516, 8.486], [7.354, 10.024, 5.323], [7.901, 4.269, 9.631], [2.055, 3.151, 10.738], [0.715, 2.901, 9.895], [10.402, 6.494, 5.59], [4.219, 9.332, 23.51], [9.476, 9.328, 23.522], [5.366, 0.58, 23.944], [3.269, 9.326, 19.8], [1.809, 4.17, 20.275], [0.44, 2.328, 22.126], [1.842, 0.492, 20.112], [5.691, 5.831, 22.125], [5.362, 4.082, 23.94], [1.841, 2.405, 18.35], [4.215, 5.829, 23.51], [8.222, 2.328, 21.94], [5.904, 0.514, 18.201], [1.557, 0.58, 22.408], [2.79, 4.746, 14.617], [0.505, 7.541, 18.737], [8.937, 5.01, 16.04], [8.402, 5.779, 19.825], [0.443, 9.329, 22.127], [8.217, 5.831, 21.939], [4.563, 9.21, 18.061], [9.937, 9.494, 18.6], [6.96, 5.896, 18.349], [1.552, 7.578, 22.404], [5.645, 4.294, 17.927], [3.366, 2.157, 19.667], [7.054, 7.562, 20.324], [2.926, 0.584, 23.883], [0.748, 0.571, 18.282], [0.119, 7.574, 23.938], [3.253, 5.766, 19.836], [5.362, 7.58, 23.941], [7.478, 6.233, 14.196], [7.398, 0.581, 20.099], [8.18, 0.58, 23.901], [5.774, 7.59, 18.695], [4.216, 2.329, 23.512], [4.208, 1.562, 17.84], [2.965, 5.826, 21.921], [4.36, 7.576, 20.146], [1.553, 4.077, 22.405], [2.971, 9.34, 21.923], [4.336, 3.998, 19.605], [5.697, 9.332, 22.131], [8.156, 2.508, 19.786], [7.042, 4.158, 20.316], [2.922, 4.081, 23.879], [9.474, 2.325, 23.522], [0.437, 5.826, 22.122], [7.081, 9.124, 18.324], [8.177, 7.58, 23.896], [6.807, 4.08, 22.422], [0.119, 4.076, 23.94], [6.733, 2.532, 18.304], [2.969, 2.327, 21.922], [0.069, 4.854, 14.086], [2.923, 7.582, 23.873], [0.875, 4.093, 16.577], [8.355, 9.2, 19.833], [6.545, 0.393, 16.386], [9.471, 5.826, 23.521], [2.663, 7.691, 11.503], [8.176, 4.079, 23.896], [8.226, 9.337, 21.94], [0.519, 3.994, 18.698], [0.123, 0.577, 23.943], [1.933, 9.071, 18.206], [6.811, 0.581, 22.425], [3.909, 4.052, 16.875], [5.696, 2.33, 22.132], [6.806, 7.581, 22.422], [1.794, 7.553, 20.288], [5.342, 2.622, 13.176], [9.555, 7.535, 20.14], [4.484, 0.465, 20.07], [0.216, 8.697, 11.799], [7.622, 3.64, 14.098], [1.9, 5.878, 18.331], [4.969, 6.181, 13.622], [1.384, 0.506, 16.432], [6.215, 0.609, 14.264], [1.73, 4.114, 12.976], [3.692, 1.306, 11.585], [3.08, 9.355, 16.052], [4.099, 0.459, 14.892], [2.208, 2.333, 13.443], [2.864, 5.72, 16.417], [4.426, 6.168, 18.034], [9.798, 2.014, 18.604], [9.469, 6.707, 12.839], [0.789, 6.609, 15.977], [2.814, 2.331, 15.764], [9.519, 4.044, 20.066]]}, "structure_after_r2SCAN": {"cell_angstrom": [10.5, 10.5, 29.0], "elements": "O O O Si O Si O Si O O O Si Si O Si O Si O O Si O O O Si Si O O O Si Si O Si O Si O Si O Si O Si O O Si O Si O O O O Si O O O O O O O O O O Si O Si O Si O O O O O Si O Hf Hf O Hf O O O O O O Hf O Hf Hf O Hf O Hf O O O O O Hf Hf Hf O O Hf O Hf O O O O Hf Hf O O O Hf O O O Hf O O Hf O O O Hf O O O O O O Hf O Hf O O O Hf O O Hf O O Hf O O O O O O O Pr O Pr Zr Pr Pr O O Zr O O Pr O Pr O", "tags": "111010011010001111101001000000111001010101100100101101010011110010001110222112122122121111221112111212121121212122121122212221212111212212121221111111111111111111111", "positions_angstrom": [[2.535, 5.658, 9.645], [6.491, 4.51, 11.81], [4.47, 0.456, 9.625], [3.048, 6.274, 8.287], [10.089, 5.106, 18.262], [3.704, 4.766, 5.822], [3.866, 1.414, 7.333], [6.744, 3.15, 12.652], [2.409, 9.913, 12.521], [5.513, 8.206, 5.208], [8.3, 6.286, 11.023], [8.765, 9.824, 6.14], [5.03, 0.634, 8.149], [2.208, 0.648, 5.384], [6.415, 8.771, 11.413], [7.599, 2.019, 11.911], [5.664, 7.328, 8.845], [8.105, 8.846, 11.584], [8.53, 1.453, 9.622], [8.962, 6.721, 6.331], [6.307, 4.379, 15.83], [8.94, 5.704, 7.611], [10.147, 10.12, 5.296], [1.808, 8.955, 11.449], [7.987, 1.631, 8.127], [7.657, 6.452, 5.361], [0.04, 3.918, 8.768], [5.44, 9.821, 7.258], [5.764, 9.775, 5.651], [8.961, 4.293, 8.408], [5.842, 10.141, 12.053], [0.081, 4.815, 15.71], [0.753, 1.386, 9.138], [3.611, 1.467, 5.732], [2.461, 5.691, 5.219], [7.671, 4.65, 15.03], [8.666, 0.412, 7.33], [8.962, 1.75, 11.112], [1.766, 6.825, 7.466], [0.766, 10.269, 8.924], [6.324, 6.992, 7.405], [5.899, 5.972, 9.74], [2.343, 6.034, 11.165], [6.371, 1.542, 8.2], [6.106, 6.777, 5.799], [9.618, 0.424, 11.766], [8.414, 3.063, 7.478], [5.112, 5.533, 5.396], [1.843, 9.635, 9.972], [1.471, 6.856, 5.857], [6.216, 8.528, 9.794], [9.867, 9.575, 9.492], [4.819, 0.511, 5.056], [0.868, 5.618, 11.683], [8.879, 8.308, 6.736], [3.338, 5.164, 12.103], [3.632, 4.993, 7.443], [3.628, 3.132, 5.41], [5.871, 7.556, 12.308], [10.085, 2.901, 11.136], [9.496, 9.471, 11.062], [3.954, 6.837, 15.428], [1.202, 9.896, 5.802], [1.726, 8.403, 5.322], [7.15, 5.329, 10.522], [1.096, 9.805, 7.406], [4.09, 7.516, 8.486], [7.354, 10.024, 5.323], [7.905, 4.221, 9.628], [2.053, 3.079, 10.737], [0.715, 2.87, 9.872], [10.402, 6.494, 5.59], [4.443, 8.64, 23.352], [9.7, 8.635, 23.364], [5.59, -0.113, 23.786], [3.442, 8.626, 19.654], [2.03, 3.44, 20.135], [0.664, 1.635, 21.967], [2.037, -0.164, 19.944], [5.916, 5.139, 21.967], [5.586, 3.39, 23.781], [1.994, 1.771, 18.142], [4.439, 5.136, 23.351], [8.446, 1.635, 21.781], [6.03, -0.163, 18.116], [1.781, -0.113, 22.249], [2.886, 4.405, 14.541], [0.714, 6.873, 18.462], [8.977, 4.65, 15.973], [8.603, 5.09, 19.671], [0.667, 8.636, 21.969], [8.441, 5.138, 21.78], [4.771, 8.521, 18.046], [10.14, 8.838, 18.409], [7.123, 5.191, 18.244], [1.776, 6.886, 22.245], [5.761, 3.646, 17.716], [3.508, 1.491, 19.497], [7.288, 6.891, 20.175], [3.15, -0.108, 23.724], [0.966, -0.108, 18.074], [0.343, 6.881, 23.779], [3.456, 5.086, 19.7], [5.586, 6.887, 23.782], [7.581, 5.982, 14.131], [7.601, -0.094, 19.959], [8.404, -0.113, 23.742], [5.986, 6.914, 18.586], [4.441, 1.636, 23.354], [4.277, 0.784, 17.671], [3.189, 5.133, 21.762], [4.582, 6.878, 20.045], [1.777, 3.385, 22.246], [3.195, 8.648, 21.764], [4.532, 3.31, 19.413], [5.921, 8.64, 21.972], [8.338, 1.817, 19.602], [7.247, 3.444, 20.163], [3.146, 3.388, 23.72], [9.698, 1.632, 23.364], [0.661, 5.134, 21.964], [7.287, 8.47, 18.177], [8.401, 6.887, 23.737], [7.031, 3.387, 22.263], [0.343, 3.384, 23.781], [6.888, 1.837, 18.063], [3.194, 1.634, 21.763], [0.155, 4.748, 14.068], [3.147, 6.889, 23.714], [0.865, 3.556, 16.404], [8.585, 8.525, 19.659], [6.136, -0.538, 16.176], [9.695, 5.133, 23.363], [2.644, 7.584, 11.44], [8.4, 3.386, 23.737], [8.45, 8.644, 21.781], [0.696, 3.321, 18.564], [0.347, -0.116, 23.784], [2.163, 8.442, 18.02], [7.036, -0.112, 22.266], [4.043, 3.444, 16.7], [5.92, 1.637, 21.973], [7.031, 6.888, 22.264], [2.004, 6.887, 20.093], [5.343, 2.527, 13.086], [9.768, 6.863, 19.905], [4.691, -0.177, 19.923], [0.184, 8.547, 11.769], [7.708, 3.385, 13.955], [2.09, 5.134, 18.233], [5.047, 5.918, 13.551], [1.621, -0.104, 16.241], [6.308, 0.509, 14.154], [1.736, 3.936, 12.874], [3.718, 1.079, 11.686], [3.622, 9.107, 16.003], [4.166, 0.335, 14.512], [2.043, 2.118, 13.321], [3.068, 5.25, 16.333], [4.604, 5.524, 17.913], [9.966, 1.31, 18.432], [9.517, 6.563, 12.776], [0.887, 6.178, 16.215], [2.742, 1.883, 15.541], [9.714, 3.337, 19.925]]}, "notes_on_the_results": {"known_limit": "Where our DFT code holds a lanthanide's 4f shell in the core, it uses pslibrary's PAW files with an added f projector. That projector was set by agreement with VASP, so a repeat in VASP isn't wholly independent. "}, "run_times": ["melt and quench of 2 cells with the learned potential PET-MAD, 64 runs (165 atoms): 2,134 to 5,197 s each on 4 vCPUs (AMD EPYC, Intel Xeon).", "r²SCAN relaxation in our DFT code, 128 runs (165 atoms): 143 to 984 s each on 16 vCPUs (AMD EPYC, Intel Xeon).", "HSE06 single point in our DFT code, 4 runs (165 atoms): 661 to 1,002 s each on 16 vCPUs (AMD EPYC, Intel Xeon)."]}